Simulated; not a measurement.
{"formula": "Ba6P2N", "space_group": "P2_1/c", "property": "magnetic ground state among collinear orders", "method": {"name": "r²SCAN+rVV10", "program": "dft", "known_error": "On insulators without a U in our tests, it told rightly whether a magnet has a net moment or is an antiferromagnet in 124 of 135, missed measured ordered moments by 0.4 μB on average, and gave an order to 9 of 22 that really have none. Its competing phases and elements may have used any of our builds. Put on one zero, their energies agreed within 0.13 meV per atom in nine of ten, but about one magnetic run in fifty ended in another state."}, "notes": ["The moments are spins alone, and a site's is that within a sphere whose radius is about 0.4 of its atom's shortest bond.", "A label such as Ba1 counts that element's sites, in the structure's order."], "caution": "Some of these results are doubtful; see the notes after them.", "values": {"magnetic_order": "ferromagnetic", "kind_of_order_is_decided_in_this_method": false, "net_moment_μB_per_formula_unit": 1.0, "magnetisation_T": 0.037, "site_moments_μB": {"Ba1": [0.08, -0.03], "Ba2": 0.02, "Ba3": [0.03, 0.0], "P": [0.03, -0.03], "N": 0.03}, "list_of_orders_from_another_structure_or_filling": [{"order": "parallel spins with another filling of the orbitals", "energy_meV_per_magnetic_atom": -57}, {"order": "parallel spins", "energy_meV_per_magnetic_atom": 0}, {"order": "no moments", "energy_meV_per_magnetic_atom": 283}]}, "structure": {"cell": {"a": 7.344, "b": 8.719, "c": 12.109, "beta": 124.95}, "sites": [["Ba", "4e", 0.1231, 0.0397, 0.2483], ["Ba", "4e", 0.2056, 0.7049, 0.0593], ["Ba", "4e", 0.3693, 0.1527, 0.0565], ["P", "4e", 0.3029, 0.1153, 0.7437], ["N", "2a", 0, 0, 0]], "relaxed_in": "r²SCAN+rVV10", "starting_structure": "a calculated one from the Alexandria database"}, "ground_state": {"method": "r²SCAN+rVV10", "program": "dft", "energy_above_hull_meV_per_atom": 16}, "notes_on_the_results": {"notes": ["No state with opposed spins was obtained to compare with parallel ones, so the kind of order isn't decided.", "By their coarse meshes of k-points, the list's energies can be several meV off.", "The runs in the list of orders had another structure, spin state or filling of the orbitals than the ground state, so their energies don't measure the coupling of its spins.", "This is the lowest state found from nine collinear starts. The list's distances and energies, per magnetic atom, are from rougher runs with fewer k-points, on the structure to which parallel spins first relaxed. The lowest of them is this state. The atoms that count as magnetic here are 1/6 of the Ba.", "Parallel spins gain 65 meV per magnetic atom by a distortion that changes the crystal's symmetry, to which an opposed start led. No other order was obtained there, so none is compared with it.", "A distortion to a lower symmetry shifts atoms by up to 0.03 Å, which is averaged out in the structure that is given.", "In r²SCAN+rVV10, a gap as narrow as this crystal's is often half the real one, or less."]}}